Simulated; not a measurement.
{"formula": "V5Sb", "space_group": "Cmmm", "property": "orbital make-up of the electronic states", "method": {"name": "r²SCAN, with Löwdin's projections of the states", "program": "our DFT code", "known_error": "In our tests on 61 crystals, our DFT code and VASP agreed within 0.05 eV on a centre and 1 point on a share nine times in ten, but another choice of orbitals often changes a share by 10 to 60% of itself, and typically moves a centre by 0.1 eV, or by 0.3 for an early metal's d and 0.7 for a metal's p."}, "notes": ["Our DFT code projects the states on free atoms' orbitals, made orthogonal by Löwdin's method, and our own script averages over energy, so counts and shares are approximate.", "A shell's centre is the mean energy of the middle 80% of its filled states, over all its element's atoms, and its marks are the means around their 10% and 90% points. Its count includes its share of the bonds, so a formally empty shell has one too.", "Energies are from the Fermi level, and states are counted down to −17 eV. A shell may have gaps between its marks, so its centre is a mean and needn't be a level. Weight in a distant band can pull a mark far out, and the centre too.", "Densities of states are of both spins, and are converged to about 5%, except beside narrow peaks and in dips. Those at the Fermi level are averaged over about 0.1 eV, so beside a steep edge they take in its tail.", "The rest of the states lies in shells that aren't named, such as most elements' outer s, or in no orbital, as between the atoms. Most metals' empty p shells aren't projected on, so their neighbours' counts and shares take in part of that weight.", "These states are calculated without spin–orbit coupling, which would split Sb 5p."], "caution": "The crystal's structure or ground state is in some doubt; see the notes after the results.", "values": {"filled_shells": {"V 3d": {"electrons_per_atom": 4.0, "centre_eV": -1.52, "lower_mark_eV": -3.4, "upper_mark_eV": -0.4}, "Sb 5s": {"electrons_per_atom": 1.5, "centre_eV": -11.05, "lower_mark_eV": -12.2, "upper_mark_eV": -7.1}, "Sb 5p": {"electrons_per_atom": 3.7, "centre_eV": -4.64, "lower_mark_eV": -6.4, "upper_mark_eV": -1.8}}, "states_at_the_fermi_level_per_eV_per_atom": 0.73, "mean_states_per_eV_per_atom_in_ranges_from_the_fermi_level": {"−1.5 to 0 eV": 1.35, "−0.3 to 0 eV": 0.83, "0 to 0.3 eV": 0.77, "0 to 1.5 eV": 0.84}, "shares_at_the_fermi_level_percent": {"V 3d": 90, "Sb 5p": 1, "the rest": 9}, "states_at_the_fermi_level_per_eV_per_atom_of_its_element": {"V 3d": 0.79, "Sb 5s": 0.016, "Sb 5p": 0.064}}, "structure": {"cell": {"a": 4.269, "b": 12.481, "c": 3.265}, "sites": [["V", "2a", 0, 0, 0], ["V", "4i", 0, 0.322, 0], ["V", "4j", 0, 0.163, 0.5], ["Sb", "2c", 0.5, 0, 0.5]], "relaxed_in": "r²SCAN", "starting_structure": "a calculated one from the Alexandria database"}, "ground_state": {"method": "r²SCAN", "program": "our DFT code", "energy_above_hull_meV_per_atom": 83, "magnetic_order": "ferrimagnetic", "kind_of_order_is_decided_in_this_method": false}, "notes_on_the_results": {"notes": ["Within 1.5 eV of the Fermi level the density of states, per eV and atom and averaged over about 0.1 eV, is highest (1.90) at −1.15 eV. It stays above half of that from −2.28 to −0.28 eV, which reaches beyond those 1.5 eV. Within 1.5 eV of the Fermi level it is lowest (0.62) at +1.15 eV.", "The remaining notes are on the crystal's structure and ground state.", "The magnetic order is undecided, since the lowest states are too close to rank with confidence. DFT often gives a metal weak moments that the real one lacks, so this one's may not be real."]}, "run_times": {"this_property": ["Our DFT code, r²SCAN single point with density of states (6 atoms, 891 k-points, 5,120-point k-mesh for the density of states, spin-polarised): 92 s on 16 vCPUs (Intel Xeon)."]}}